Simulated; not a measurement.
{"property": "core-level binding energies and their shifts (XPS)", "surface": "bare Mo(110)", "species": "What this step leaves on the surface.", "step": "Dissociative adsorption, on bare Mo(110): SiH₃(NiPr₂) dissociates at its bond to NiPr₂", "equation": "SiH₃(NiPr₂) → SiH₃* + NiPr₂*", "notation": "A star marks what is bound to the surface. NiPr₂ is diisopropylamido.", "molecules": ["SiH₃(NiPr₂), (diisopropylamino)silane (DIPAS)"], "structure_from": "r²SCAN+rVV10 in our DFT code relaxed it, after a search with a learned potential. In that functional the step's energy is -3.75 eV, where a negative one is downhill. That doesn't show that the step occurs, and the product may have lower forms.", "series": ["Core levels after a step on several surfaces: SiH₃(NiPr₂) dissociates at its bond to NiPr₂, changing the surface", "Core levels after a step on bare Mo(110): SiH₃L dissociates at its bond to L, changing the ligand L"], "slab": "The slab was cut from the bulk crystal, with 4 atomic layers. The lowest 2 are held at the bulk's places. Here its cell has 64 Mo, Si, 17 H, 6 C and N in all, on 1.12 nm², which makes 0.89 of the added species per nm².", "definition": "A binding energy is the energy that takes one electron out of that atom's core shell, with the other electrons relaxed and the nuclei held, as in the main line of an X-ray photoelectron spectrum (XPS). It counts from the Fermi level. For a shift from a gas, the clean face's work function is added. A shift is this line less the other, so that a positive one is a higher binding energy. Its initial-state part is the change in the depth of the shell's Kohn–Sham level without a hole, and its final-state part is the rest, which is negative where the hole is better screened. Satellites, multiplets and vibrations are left out.", "method": "Plane-wave PAW DFT in VASP 6.6.1, in r²SCAN, RPBE and PBEsol, all on that one structure, with a cutoff of 450 eV, real-space projectors, Gaussian smearing of 0.15 eV, a Γ-centred 3×3 mesh, and the Coulomb kernel cut off across the vacuum. The PAW files are Mo_sv, Si_GW, H, C and N_GW. Each energy is the difference of two self-consistent total energies, with and without the hole (ΔSCF). The hole is spherical and has no spin, and the rest of the core is frozen. The runs have no spin. The electron goes to the Fermi level. Our own classical correction, for a charge and its mirror image with the calculated dipole, takes out the repulsion of the hole's periodic images. Charges are Bader's, from critic2, and count the hole's own. They're only a rough guide to a shift, since a hole makes its atom's basin swell, and the border between two atoms of one element moves easily. So a species' gain of Bader electrons overstates what the hole draws from the slab, most of all where its atom is bonded to the surface. A bond here is a distance within about 0.4 Å of the sum of two covalent radii. For H that is 0.3 Å, so a line's fragment may be named without an H that bridges to the surface.", "scale": "The calculation gives only differences, so each functional is made to match one measured line of each element, which no shift depends on: Si 2p3/2 at 107.1 eV in SiH4 gas (our estimate from the 107.3 eV that Ozaki et al., 2016 give for Si 2p, which we take for the doublet's centre); N 1s at 405.52 eV in NH3 gas (as given by Jana and Herbert, 2023); C 1s at 290.84 eV in CH4 gas (as given by Wang and Chong, 2025); Mo 3d5/2 at 227.9 eV from the Fermi level in molybdenum (as given by the X-Ray Data Booklet).", "known_errors": "Our lab check was on faces of metals, clean and with atoms or small molecules. r²SCAN missed 19 measured shifts of the substrate's own top atoms by 0.07 eV on average, or 20% of their mean size (RPBE by 0.06 eV and PBEsol by 0.06 eV), and by 0.1 at most, and had the right sign in 15 of the 15 of 0.2 eV or more. It missed 34 binding energies by 0.20 eV on average, or 0.05% (RPBE by 0.26 eV and PBEsol by 0.27 eV), and by 0.7 at most. In a change of those from one species or surface to another it missed by 0.29 eV, or 23% of the changes' mean size. That met our own marks. It had no case like this one, with such a species on this sort of substrate, so these values' errors may be larger. On the molecules by which we chose the PAW files, r²SCAN's shifts differed on average from those of all-electron PySCF, whose whole core relaxes, by 0.18 eV for Si (7%; 6 molecules; 0.11 eV in the final-state part alone), 0.04 eV for N (1%; 8 molecules; 0.02 eV in the final-state part alone), 0.05 eV for C (1%; 10 molecules; 0.03 eV in the final-state part alone) and 0.17 eV for Mo (3%; 4 molecules; 0.04 eV in the final-state part alone). In tests on Al, Cu or Ru, a line moved by 0.02 eV on average and 0.07 at most with the holes twice as far apart, at the same coverage (6 holes, in PBEsol); by 0.01 eV on average and 0.02 at most with a finer k-mesh (6 holes, in PBEsol); by 0.04 eV on average and 0.14 at most with a cutoff of 600 eV and exact projectors (6 holes, in r²SCAN). At the top of a tall species the holes' distance moved one by 0.11 eV. No thicker slab of a metal was tested. No shift of a surface species from a free molecule was checked against measurements, and such a one also has the error of the face's vacuum level. The lines are for this coverage, and include the field of the species in the other cells. In three PBEsol tests outside metals, a quarter of the coverage moved a line by 0.14 to 0.37 eV, or 14 to 27% of the species' change to the vacuum level. A line also depends on its structure: bonds 0.02 Å shorter moved one molecule's Hf 4f by 0.22 eV.", "substrate": {"about": "Its own lines are of a hole in a supercell of 64 atoms of the bulk crystal, at the slab's calculated lattice. The scales' crystals have lattices of their own, so even a pure metal's line can differ a little from the one that sets its scale.", "binding_energy_eV": {"Mo 3d5/2": {"r²SCAN": 227.9, "RPBE": 227.9, "PBEsol": 227.9}}, "clean_face's_work_function_eV": {"r²SCAN": 4.63, "RPBE": 4.45, "PBEsol": 4.74}, "work_function_with_the_species_in_r²SCAN_eV": 3.66}, "lines": [{"line": "Si 2p3/2", "atom": "Si1", "which_is": "Si in SiH3, bonded to 3 H, and to 3 Mo of the surface", "atoms_like_it_with_itself": 1, "bond_lengths_ang": {"H": [1.49, 1.72, 1.72], "surface Mo": [2.5, 2.51, 2.57]}, "height_over_the_clean_face's_outermost_heavy_atom_ang": 1.9, "binding_energy_eV": {"r²SCAN": 99.71, "RPBE": 99.75, "PBEsol": 99.8}, "shifts": [{"from": "free SiH3(NiPr2)'s Si bonded to 3 H and N", "eV": {"r²SCAN": -2.07, "RPBE": -2.15, "PBEsol": -1.84}, "initial-state_part_in_r²SCAN_eV": 1.26, "final-state_part_in_r²SCAN_eV": -3.33}], "in_r²SCAN": {"bader_charge_without_and_with_the_hole_e": [1.13, 0.15], "species'_gain_of_bader_electrons_with_the_hole": 1.1, "correction_for_the_hole's_images_already_included_eV": 0.0}}, {"line": "N 1s", "atom": "N2", "which_is": "N in C6H14N, bonded to 2 C, and to 2 Mo of the surface", "atoms_like_it_with_itself": 1, "bond_lengths_ang": {"C": [1.49, 1.49], "surface Mo": [2.22, 2.24]}, "height_over_the_clean_face's_outermost_heavy_atom_ang": 1.9, "binding_energy_eV": {"r²SCAN": 398.14, "RPBE": 398.19, "PBEsol": 398.35}, "shifts": [{"from": "free SiH3(NiPr2)'s N bonded to 2 C and Si", "eV": {"r²SCAN": -0.86, "RPBE": -0.96, "PBEsol": -0.72}, "initial-state_part_in_r²SCAN_eV": 1.96, "final-state_part_in_r²SCAN_eV": -2.82}], "in_r²SCAN": {"bader_charge_without_and_with_the_hole_e": [-1.18, -1.17], "species'_gain_of_bader_electrons_with_the_hole": 0.61, "correction_for_the_hole's_images_already_included_eV": -0.01}}, {"line": "C 1s", "atom": "C3", "which_is": "C in C6H14N, bonded to H, N and 2 C", "atoms_like_it_with_itself": 2, "bond_lengths_ang": {"H": [1.12], "N": [1.49], "C": [1.53, 1.53]}, "height_over_the_clean_face's_outermost_heavy_atom_ang": 2.7, "binding_energy_eV": {"r²SCAN": 285.65, "RPBE": 285.6, "PBEsol": 285.63}, "shifts": [{"from": "free SiH3(NiPr2)'s C bonded to H, N and 2 C", "eV": {"r²SCAN": -1.07, "RPBE": -1.24, "PBEsol": -1.06}, "initial-state_part_in_r²SCAN_eV": 1.58, "final-state_part_in_r²SCAN_eV": -2.65}], "in_r²SCAN": {"bader_charge_without_and_with_the_hole_e": [0.42, -0.7], "species'_gain_of_bader_electrons_with_the_hole": 0.56, "correction_for_the_hole's_images_already_included_eV": -0.02}}, {"line": "C 1s", "atom": "C4", "which_is": "C in C6H14N, bonded to 3 H and C", "atoms_like_it_with_itself": 4, "bond_lengths_ang": {"H": [1.09, 1.09, 1.09], "C": [1.52]}, "height_over_the_clean_face's_outermost_heavy_atom_ang": 3.8, "binding_energy_eV": {"r²SCAN": 285.0, "RPBE": 284.99, "PBEsol": 284.93}, "shifts": [{"from": "free SiH3(NiPr2)'s C bonded to 3 H and C", "eV": {"r²SCAN": -0.67, "RPBE": -0.83, "PBEsol": -0.66}, "initial-state_part_in_r²SCAN_eV": 1.19, "final-state_part_in_r²SCAN_eV": -1.86}], "in_r²SCAN": {"bader_charge_without_and_with_the_hole_e": [0.02, -1.12], "species'_gain_of_bader_electrons_with_the_hole": 0.56, "range_of_the_like_atoms'_initial-state_shifts_from_this_one_eV": [-0.01, 0.05], "correction_for_the_hole's_images_already_included_eV": -0.09}}, {"line": "Mo 3d5/2", "atom": "Mo5", "which_is": "surface Mo bonded to H and 10 Mo, and to Si of the species", "atoms_like_it_with_itself": 2, "bond_lengths_ang": {"H": [1.84], "Mo": "2.70 to 3.17", "species Si": [2.51]}, "height_over_the_clean_face's_outermost_heavy_atom_ang": 0.0, "binding_energy_eV": {"r²SCAN": 227.64, "RPBE": 227.64, "PBEsol": 227.63}, "shifts": [{"from": "the substrate's own line", "eV": {"r²SCAN": -0.26, "RPBE": -0.26, "PBEsol": -0.27}, "initial-state_part_in_r²SCAN_eV": -0.21, "final-state_part_in_r²SCAN_eV": -0.05}], "in_r²SCAN": {"bader_charge_without_and_with_the_hole_e": [0.11, -0.37], "correction_for_the_hole's_images_already_included_eV": 0.0}}, {"line": "Mo 3d5/2", "atom": "Mo6", "which_is": "surface Mo bonded to H and 10 Mo", "atoms_like_it_with_itself": 2, "bond_lengths_ang": {"H": [2.08], "Mo": "2.61 to 3.13"}, "height_over_the_clean_face's_outermost_heavy_atom_ang": 0.0, "binding_energy_eV": {"r²SCAN": 227.58, "RPBE": 227.58, "PBEsol": 227.59}, "shifts": [{"from": "the substrate's own line", "eV": {"r²SCAN": -0.31, "RPBE": -0.32, "PBEsol": -0.31}, "initial-state_part_in_r²SCAN_eV": -0.19, "final-state_part_in_r²SCAN_eV": -0.12}], "in_r²SCAN": {"bader_charge_without_and_with_the_hole_e": [-0.01, -0.44], "correction_for_the_hole's_images_already_included_eV": 0.0}}, {"line": "Mo 3d5/2", "atom": "Mo7", "which_is": "surface Mo bonded to 10 Mo, and to N of the species", "atoms_like_it_with_itself": 2, "bond_lengths_ang": {"Mo": "2.65 to 3.20", "species N": [2.22]}, "height_over_the_clean_face's_outermost_heavy_atom_ang": 0.1, "binding_energy_eV": {"r²SCAN": 227.81, "RPBE": 227.79, "PBEsol": 227.79}, "shifts": [{"from": "the substrate's own line", "eV": {"r²SCAN": -0.08, "RPBE": -0.11, "PBEsol": -0.1}, "initial-state_part_in_r²SCAN_eV": 0.02, "final-state_part_in_r²SCAN_eV": -0.1}], "in_r²SCAN": {"bader_charge_without_and_with_the_hole_e": [0.26, -0.18], "correction_for_the_hole's_images_already_included_eV": 0.0}}, {"line": "Mo 3d5/2", "atom": "Mo8", "which_is": "surface Mo bonded to 10 Mo, and to Si of the species", "atoms_like_it_with_itself": 1, "bond_lengths_ang": {"Mo": "2.69 to 3.23", "species Si": [2.57]}, "height_over_the_clean_face's_outermost_heavy_atom_ang": 0.1, "binding_energy_eV": {"r²SCAN": 227.67, "RPBE": 227.65, "PBEsol": 227.65}, "shifts": [{"from": "the substrate's own line", "eV": {"r²SCAN": -0.22, "RPBE": -0.24, "PBEsol": -0.24}, "initial-state_part_in_r²SCAN_eV": -0.13, "final-state_part_in_r²SCAN_eV": -0.09}], "in_r²SCAN": {"bader_charge_without_and_with_the_hole_e": [0.09, -0.39], "correction_for_the_hole's_images_already_included_eV": 0.0}}], "agreement_of_the_functionals": {"shifts_whose_sign_they_agree_on": 7, "shifts_whose_sign_they_disagree_on": 0, "other_shifts_within_0.1_eV_of_zero_in_one_or_more": 1, "their_mean_span": "0.12 eV, or 17% of the shifts' mean size"}, "clean_face's_top_atoms'_binding_energies_in_r²SCAN_eV": ["Mo bonded to 10 Mo, 0.0 Å deep: 227.71", "Mo bonded to 14 Mo, 2.1 Å deep: 228.03"], "structure": {"about": "In Å, with z along the outward normal. The atoms with lines are numbered, and the rest of the species and the slab's nearest atoms follow.", "cell_ang": [[10.891, 0.0, 0.0], [-3.63, 10.268, 0.0], [0.0, 0.0, 22.0]], "atoms": ["Si1 0.00 0.00 0.00", "N2 -0.08 4.88 -0.03", "C3 1.08 5.37 0.77", "C4 -0.90 3.39 1.87", "Mo5 1.30 1.04 -1.88", "Mo6 2.23 6.16 -1.96", "Mo7 -0.55 6.10 -1.83", "Mo8 -1.47 1.01 -1.85", "H 0.02 -0.01 1.49", "H 1.56 0.70 -0.08", "H -0.11 -1.71 -0.08", "C -2.19 5.48 1.29", "C -1.24 4.40 0.77", "C 0.75 6.43 1.82", "C 2.02 4.31 1.33", "H -2.34 6.27 0.54", "H -3.16 5.03 1.51", "H -1.82 5.96 2.20", "H -1.85 3.78 0.07", "H -0.45 3.88 2.74", "H -0.23 2.62 1.50", "H -1.83 2.92 2.20", "H 1.71 5.95 0.04", "H 0.26 6.00 2.69", "H 0.12 7.21 1.39", "H 1.68 6.89 2.15", "H 2.16 3.48 0.61", "H 3.00 4.75 1.52", "H 1.66 3.87 2.26", "Mo -0.51 -1.57 -1.87", "Mo -2.36 3.57 -1.95", "Mo 0.42 3.64 -1.83", "Mo 3.11 7.43 -4.05", "Mo 1.28 4.87 -4.04", "Mo -3.25 6.14 -1.92", "Mo -1.41 4.86 -4.05", "Mo -2.34 -0.29 -4.04", "Mo -1.37 8.66 -1.92", "Mo -4.16 0.99 -1.90", "Mo 2.21 2.31 -4.07", "Mo 4.94 6.13 -1.93", "Mo 0.38 -0.26 -4.08", "Mo -0.51 2.29 -4.05", "Mo 3.14 3.57 -1.93", "Mo 4.03 1.00 -1.91", "Mo 1.28 8.73 -1.92", "Mo 0.39 7.44 -4.07", "Mo 4.02 4.86 -4.06", "Mo -3.24 2.29 -4.05", "Mo 3.10 -0.27 -4.04", "Mo -3.25 -1.53 -1.92", "Mo -2.32 7.43 -4.04"]}, "run_times": ["the ground state of a slab in VASP, in PBEsol and then RPBE and then r²SCAN (89 atoms): 2,430 s on 16 vCPUs (Intel Xeon).", "a core hole of a slab in VASP, in PBEsol and then RPBE and then r²SCAN, 8 runs (89 atoms): 2,012 to 4,465 s each on 16 vCPUs (AMD EPYC, Intel Xeon)."]}